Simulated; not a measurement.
{"formula": "AgScSe2", "space_group": "P-3m1", "property": "Seebeck coefficient against doping and temperature", "of": {"carriers": "electrons"}, "method": {"name": "Boltzmann equation at a constant relaxation time, on r²SCAN's bands with spin–orbit coupling", "program": "The DFT code and BoltzTraP2 26.3.1", "known_error": "In our tests on 18 doped crystals with gaps under 1 eV in r²SCAN, it missed 76 measured coefficients by 24 μV/K in the median, and nine in ten by under 100."}, "notes": ["BoltzTraP2 interpolated the bands from 382 k-points that symmetry leaves distinct, and misses further points near the edges by about 1 meV.", "Each mass is that of one parabolic band with as many electrons and the same conductivity or Seebeck coefficient. Those are of the electrons alone, and count the undoped crystal's own among them.", "The values without an axis are for grains of all orientations side by side.", "While one sign of carrier conducts, the coefficient depends on how the relaxation time changes with energy, and not on its length. The second set of values has scattering in proportion to the density of states, which in doped crystals missed measurements by more, nearly always falling short, and sometimes had the wrong sign.", "Doping only moves the Fermi level in the static crystal's bands, which is crude at 10²¹ per cm³. Phonon drag and polarons are left out, and whether the crystal can be so doped or so heated isn't calculated.", "The remaining notes are on the crystal's structure and ground state.", "r²SCAN puts Cu's and Ag's filled d levels too high, so such a compound's gap is typically 0.6 to 1.1 eV too narrow, and can close."], "caution": "Some of these results are doubtful; see the notes after them.", "values": {"net_doping_per_cm3": [1e+18, 1e+19, 1e+20, 1e+21], "seebeck_coefficient_microvolt_per_K": {"300 K": [-550, -354, -172, -61], "600 K": [-656, -459, -268, -116], "900 K": [-383, -519, -330, -158]}, "seebeck_coefficient_with_scattering_by_density_of_states_microvolt_per_K": {"300 K": [-488, -292, -117, -22], "600 K": [-580, -387, -197, -55], "900 K": [199, -412, -253, -92]}, "seebeck_coefficient_by_axis_microvolt_per_K": {"a": {"300 K": [-552, -356, -174, -64], "600 K": [-662, -464, -273, -122], "900 K": [-423, -527, -337, -165]}, "c": {"300 K": [-542, -345, -162, -45], "600 K": [-634, -437, -244, -83], "900 K": [-213, -479, -293, -113]}}, "conductivity_over_relaxation_time_1e18_per_ohm_m_s": {"300 K": [0.043, 0.43, 4.1, 34], "600 K": [0.038, 0.38, 3.7, 32], "900 K": [0.052, 0.34, 3.4, 30]}, "conductivity_over_relaxation_time_by_axis_1e18_per_ohm_m_s": {"a": {"300 K": [0.05, 0.5, 4.9, 42], "600 K": [0.046, 0.46, 4.5, 41], "900 K": [0.063, 0.43, 4.2, 39]}, "c": {"300 K": [0.028, 0.28, 2.6, 17], "600 K": [0.022, 0.22, 2.1, 15], "900 K": [0.03, 0.17, 1.7, 13]}}, "undoped_seebeck_coefficient_microvolt_per_K": {"600 K": 189, "900 K": 147}, "undoped_seebeck_coefficient_with_scattering_by_density_of_states_microvolt_per_K": {"600 K": 667, "900 K": 434}, "undoped_seebeck_coefficient_by_axis_microvolt_per_K": {"a": {"600 K": 175, "900 K": 88}, "c": {"600 K": 245, "900 K": 342}}, "undoped_conductivity_over_relaxation_time_1e18_per_ohm_m_s": {"600 K": 0.0013, "900 K": 0.045}, "undoped_conductivity_over_relaxation_time_by_axis_1e18_per_ohm_m_s": {"a": {"600 K": 0.0016, "900 K": 0.052}, "c": {"600 K": 0.00081, "900 K": 0.031}}, "undoped_carriers_of_each_sign_per_cm3": {"600 K": 1.2e+16, "900 K": 4.8e+17}, "fermi_level_above_the_conduction_band_bottom_eV": {"300 K": [-0.1, -0.04, 0.04, 0.19], "600 K": [-0.26, -0.14, -0.01, 0.17], "900 K": [-0.44, -0.27, -0.09, 0.14]}, "conductivity_mass_in_electron_masses": {"300 K": [0.66, 0.66, 0.69, 0.84], "600 K": [0.74, 0.74, 0.76, 0.88], "900 K": [0.83, 0.83, 0.84, 0.93]}, "seebeck_mass_in_electron_masses": {"300 K": [1.6, 1.6, 1.6, 2.1], "600 K": [1.8, 1.8, 1.8, 2.2], "900 K": [2.0, 2.0, 2.0, 2.2]}, "highest_power_factor_over_relaxation_time_1e10_W_per_m_K2_s": {"300 K": 13, "600 K": 43, "900 K": 76}, "doping_at_that_power_factor_per_cm3": {"300 K": 3e+20, "600 K": 1e+21, "900 K": 1e+21}, "seebeck_coefficient_at_that_power_factor_microvolt_per_K": {"300 K": -113, "600 K": -116, "900 K": -158}, "gap_of_these_bands_eV": 0.86}, "structure": {"cell": {"a": 3.896, "c": 6.627}, "sites": [["Ag", "1a", 0, 0, 0], ["Sc", "1b", 0, 0, 0.5], ["Se", "2d", "1/3", "2/3", 0.2683]], "relaxed_in": "r²SCAN", "starting_structure": "a calculated one from the Materials Project"}, "ground_state": {"method": "r²SCAN", "program": "dft", "energy_above_hull_meV_per_atom": 0, "magnetic_order": "none"}, "notes_on_the_results": {"notes": ["The undoped crystal's own electrons and holes change the coefficient by 10 μV/K or more up to 10¹⁸ per cm³ at 900 K, and the second set's often at heavier doping and lower temperature too. Those values hang on the gap, and on giving electrons and holes the same relaxation time. r²SCAN usually makes a gap too narrow. HSE06 gives these bands a gap of 1.38 eV.", "The bands have a gap of 0.86 eV, against a gap of 0.98 eV without spin–orbit coupling.", "Within 0.3 eV of their bottom, the conduction bands have minima at L (3 valleys). Valleys with a barrier of under 15 meV between them count as one.", "The undoped values hang on the gap, and the coefficient above all on the assumption that electrons and holes have the same relaxation time. At 600 K they hold only for a perfect crystal, since a real one's defects can outnumber so few carriers. At 300 K the gap is too wide for the sums to give them.", "The highest power factor is sought among the dopings of 10¹⁷ to 10²¹ per cm³ that give the coefficient the carriers' own sign, and leave the Fermi level within 0.5 eV of the gap. At 600 and 900 K it is still rising at one of those limits."]}, "run_times": {"this_property": ["r²SCAN+SOC single point with band energies (4 atoms, 144 k-points, bands at 54 k-points): 16 s on 4 vCPUs (AMD EPYC).", "r²SCAN+SOC single point with band energies, 2 runs (4 atoms, 144 k-points): 11 s (bands at 220 k-points) and 11 s (bands at 148 k-points) on 16 vCPUs (AMD EPYC).", "BoltzTraP2, band interpolation and Boltzmann transport (4 atoms, 5 bands, 382 irreducible k-points): 5 s on 4 vCPUs (AMD EPYC).", "BoltzTraP2, band interpolation and search for valleys (4 atoms, 5 bands, 382 irreducible k-points): 4 s on 4 vCPUs (AMD EPYC).", "Together these used 7.5 vCPU-minutes."]}}